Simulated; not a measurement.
{"title": "Selective deposition: the packing of a layer of aniline on hydroxylated monoclinic HfO₂(-111), with 2.3 terminal OH and 2.3 bridging OH per nm²", "series": [{"series": "Selective deposition: a layer of aniline on each surface", "what_changes": "the surface"}, {"series": "Selective deposition: a layer of each inhibitor on hydroxylated monoclinic HfO₂(-111), with 2.3 terminal OH and 2.3 bridging OH per nm²", "what_changes": "the inhibitor"}], "layer": "a layer of C₆H₆N from aniline, held by N–Hf bonds, in place of some of the face's OH", "equation": "aniline + OH* → C₆H₆N* + H₂O", "notation": "A star marks what is bound to the surface.", "method": {"slab": "The slab was cut from the bulk crystal, with 3 trilayers, of which the lowest is held. Water was split on it, at places that were sought with the learned potential PET-MAD and ranked in r²SCAN+rVV10. Its back has the same ending, which is held too. For this record DFT relaxed all but the 45 held atoms of the slab's 126 (Hf₃₆H₁₂O₇₈), in a periodic cell of 11.87 by 12.09 Å at 114° (1.31 nm²) that is 30 Å high.", "dft": "Plane-wave PAW DFT, with a cutoff of 540 eV (around which the plane waves fade out), the Γ point alone, Gaussian smearing of 0.01 eV and a dipole correction. Each gas is one molecule in a box, at the same cutoff. Structures were converged on r²SCAN+rVV10's own forces, nearly always to 0.04 eV/Å, and to 0.1 unless a doubt says otherwise, by our optimiser, in which a learned potential only chooses the next point. Each energy is then a single point with a search for lower electronic states, magnetic ones included. The values in HSE06-D3(BJ), optB88-vdW, rev-vdW-DF2 and ωB97M-V are such single points on r²SCAN+rVV10's structures, and not those methods' own minima or saddles.", "form": "Its form is the product of a first reaction on the clean face: condensation of its N–H with the face's O–H group. Our rule on r²SCAN+rVV10's rates picked it as the likeliest to last, of the forms that were calculated.", "search": "Molecules were added one at a time, from 474 starts in all, which the potential PET-MAD (PET-MAD-S 1.6, learned from r²SCAN without spin), with D3(BJ) added, relaxed and ranked. In that search each took the lowest site that was left, and the earlier ones kept theirs, though DFT may have preferred other sites at each coverage. The best were also annealed from 450 K with a second learned potential. At each listed coverage DFT took a few steps from the best few of each search, and relaxed the lowest. A lower packing may exist."}, "known_errors": ["This method's transition states missed our check against measurements: r²SCAN+rVV10 put 18 of 19, mostly of small molecules on silicon and metals, lower against the gas than experiments do, and was off by 0.38 eV on average (76% of their mean size, or 3.7 decades in a rate at 250 °C), and rev-vdW-DF2 by 0.30 eV (59%). A second check judged r²SCAN+rVV10's mean errors by pass marks that we fixed beforehand. Its measurements are mostly of small molecules, and its desorptions mostly of weakly bound ones, near 200 K. The 55 free-energy barriers to desorption from metals were 22% off, mostly too high, which passes, but is no better than guessing one value for all (rev-vdW-DF2 was 30% off, mostly too low, and misses). Without Au and Ag r²SCAN+rVV10's error is 32%, which would miss. The 31 on bare oxides and graphite were 18% off, which passes (rev-vdW-DF2 was 29% off, and misses). The 20 prefactors of desorption were 1.5 decades off, mostly too high, which only just passes, but is no better than guessing one value for all. The 16 free-energy barriers to a first reaction on metals were 26% off, mostly too low, which misses (rev-vdW-DF2 was 26% off, mostly too low, and misses). The 14 free-energy barriers to a layer's decomposition on metals were 51% off, mostly too high, which misses, and is no better than guessing one value for all (rev-vdW-DF2 was 50% off, and misses). The worst was four times too high, in a perfect layer that left its fragments no free site, and 3 more layers gave no value. The 10 chances that a precursor reacts at a collision were 4.2 decades off, too high in 8, which misses, and is no better than guessing one value for all (rev-vdW-DF2 was 4.0 decades off, too high in 8, and misses). About half of those references are our estimates from the dose that saturates a face, whereas the calculation is for its best site. The 12 chances that H₂ or CH₄ reacts at a collision with a metal were 1.6 decades off, too high in 12, which passes (rev-vdW-DF2 was 1.0 decades off, too high in 10, and passes). The 43 full layers' densities were 27% off, which misses. On metals the outcome was right for 42 of 43 molecules that react on heating, and 18 of 27 that leave whole, which misses. Another 5 of its slowest cases hadn't ended. No rate was checked for a precursor of Mo, Ru or Hf, on a native oxide, or for any precursor on a layer.", "Of 30 random early layers that were searched again, twice as hard and from another seed, 28 (nine on conductors) were compared in r²SCAN+rVV10, as the other two had since been given another form. The full layer's count changed in 10 (36%), by one molecule in seven and by two in three, so its density is rough. At the same coverage the mean energy of adding moved by 0.05 eV on average (4% of its mean size), either way. The first molecule's moved by over 0.1 eV in five, and by 0.69 eV (32%) at most.", "A terminal OH can lean over to bridge two Hf at almost no change of energy, so an adsorbate can move it. On the like face of ZrO₂ every OH is bridging.", "Every molecule takes one form, that of the first on the clean face, and counts only if it lies about as close to the face as that. Later reactions, such as further bonds to the face or cross-links, are left out, as are the barriers to adding each molecule. The cell holds a whole number of molecules, so the density comes in steps of 0.76 per nm². A real layer has disorder and gaps that so small a cell can't show.", "Energies are electronic ones, extrapolated to no smearing, with no zero-point, thermal or entropy terms and no spin–orbit coupling. They hold for this slab and coverage, and the slab's size wasn't varied for this case.", "These are calculated steps on ideal slabs, and no forecast of whether or where a film grows, even where the methods agree. A rule that we built on such steps called 22 of 50 published cases of selective deposition rightly (44%), where always saying “no selectivity” gets 25."], "coverages": {"about": "An energy of adding is the equation's, for each molecule that was added since the row before, and is negative where that is favourable. Heights are those of each molecule's top atom above the clean face's four highest heavy atoms. The hidden share and the widest opening (a circle's diameter) are of the molecules' van der Waals spheres, seen from straight above. The spacing is the mean distance to the nearest molecule's foot. Charges are Bader's, for each molecule's largest fragment. All but the energies are r²SCAN+rVV10's.", "in_order": [{"molecules": 0, "per_nm2": 0.0, "protons_on_the_face": {"O–H": 6}, "dipole_e_Å": 0.01, "levels_from_the_vacuum_eV": {"highest_filled": -7.01, "lowest_empty": -2.15}}, {"molecules": 1, "per_nm2": 0.8, "energy_of_adding_eV": {"r²SCAN+rVV10": 0.13, "rev-vdW-DF2": 0.24, "optB88-vdW": 0.12, "HSE06-D3(BJ)": -0.04, "ωB97M-V": 0.03}, "bonds_to_the_face": {"N–Hf": {"for_each_molecule": 1.0, "mean_Å": 2.14}}, "heights_Å": [3.2], "spacing_Å": 11.9, "hidden_share": 0.26, "widest_opening_Å": 7.9, "charge_e": -0.61, "protons_on_the_face": {"O–H": 5}, "dipole_e_Å": 0.16, "levels_from_the_vacuum_eV": {"highest_filled": -5.44, "lowest_empty": -1.98}}, {"molecules": 2, "per_nm2": 1.5, "bonds_to_the_face": {"N–Hf": {"for_each_molecule": 1.0, "mean_Å": 2.14}}, "heights_Å": [3.0, 3.4], "spacing_Å": 6.7, "hidden_share": 0.51, "widest_opening_Å": 6.1, "charge_e": -0.63, "protons_on_the_face": {"O–H": 4}, "dipole_e_Å": 0.17, "levels_from_the_vacuum_eV": {"highest_filled": -5.27, "lowest_empty": -1.98}}, {"molecules": 3, "per_nm2": 2.3, "bonds_to_the_face": {"N–Hf": {"for_each_molecule": 1.0, "mean_Å": 2.15}, "C–Hf": {"for_each_molecule": 0.3, "mean_Å": 2.76}}, "heights_Å": [2.9, 3.2, 3.5], "spacing_Å": 5.9, "hidden_share": 0.76, "widest_opening_Å": 2.8, "charge_e": -0.64, "protons_on_the_face": {"O–H": 3}, "dipole_e_Å": 0.26, "levels_from_the_vacuum_eV": {"highest_filled": -5.13, "lowest_empty": -1.94}}, {"molecules": 4, "per_nm2": 3.1, "bonds_to_the_face": {"N–Hf": {"for_each_molecule": 1.2, "mean_Å": 2.2}, "C–Hf": {"for_each_molecule": 0.2, "mean_Å": 2.86}}, "heights_Å": [3.1, 3.6, 4.0, 4.6], "spacing_Å": 4.4, "hidden_share": 0.89, "widest_opening_Å": 2.2, "charge_e": -0.64, "protons_on_the_face": {"O–H": 2}, "dipole_e_Å": 0.26, "levels_from_the_vacuum_eV": {"highest_filled": -5.02, "lowest_empty": -1.89}}, {"molecules": 5, "per_nm2": 3.8, "bonds_to_the_face": {"N–Hf": {"for_each_molecule": 1.4, "mean_Å": 2.22}}, "heights_Å": [3.2, 4.3, 4.4, 4.6, 4.6], "spacing_Å": 3.6, "hidden_share": 0.96, "widest_opening_Å": 1.1, "charge_e": -0.64, "protons_on_the_face": {"O–H": 1}, "dipole_e_Å": 0.28, "levels_from_the_vacuum_eV": {"highest_filled": -4.95, "lowest_empty": -1.77}}, {"molecules": 6, "per_nm2": 4.6, "is": "the full layer", "bonds_to_the_face": {"N–Hf": {"for_each_molecule": 1.5, "mean_Å": 2.23}}, "hydrogen_bonds": {"its N–H to the face's O": {"for_each_molecule": 0.5, "mean_Å": 2.3}}, "heights_Å": [4.6, 4.6, 4.6, 4.6, 4.6, 4.6], "spacing_Å": 3.2, "hidden_share": 0.99, "widest_opening_Å": 0.2, "charge_e": -0.63, "dipole_e_Å": 0.26, "levels_from_the_vacuum_eV": {"highest_filled": -4.83, "lowest_empty": -1.79}}]}, "full_layer": {"criterion": "By our own criterion the layer is full once further molecules would each gain over 0.5 eV less than the first, on average. That is the least limit that we use.", "molecules": 6, "per_nm2": 4.6, "beyond": "The search saw no open site left of the sort that this form needs.", "count_by_each_method_among_the_listed_coverages": {"r²SCAN+rVV10": 6, "rev-vdW-DF2": 6, "optB88-vdW": 6, "HSE06-D3(BJ)": 6, "ωB97M-V": 6}}, "values": [{"quantity": "the energy of adding the first molecule", "eV": {"r²SCAN+rVV10": 0.13, "rev-vdW-DF2": 0.24, "optB88-vdW": 0.12, "HSE06-D3(BJ)": -0.04, "ωB97M-V": 0.03}, "agreement": "The slab's 5 methods with dispersion disagree on the sign, and span 0.28 eV, or 215% of r²SCAN+rVV10's value."}, {"quantity": "the mean energy of adding a molecule, up to the full layer", "eV": {"r²SCAN+rVV10": 0.27, "rev-vdW-DF2": 0.32, "optB88-vdW": 0.16, "HSE06-D3(BJ)": 0.06, "ωB97M-V": 0.12}, "agreement": "The slab's 5 methods with dispersion agree on the sign, and span 0.26 eV, or 96% of r²SCAN+rVV10's value."}], "structure": {"about": "The full layer as r²SCAN+rVV10 relaxed it, in Å, without the hydrogens on carbon. The vacuum lies along +z.", "cell_in_the_plane": [[11.87, 0.0], [-4.94, 11.03]], "molecules": ["N 7.61 1.80 16.94; C 6.69 1.83 17.96; C 5.46 2.49 17.84; C 4.50 2.44 18.84; C 4.74 1.76 20.02; C 5.99 1.16 20.20; C 6.94 1.19 19.20; H 8.51 1.47 17.29", "N -3.60 9.15 16.94; C -4.52 9.18 17.97; C -5.75 9.85 17.85; C -6.70 9.80 18.85; C -6.46 9.12 20.03; C -5.21 8.52 20.21; C -4.27 8.54 19.20; H -2.70 8.82 17.28", "N 0.41 2.72 16.28; C 0.23 2.13 17.57; C 1.27 1.43 18.19; C 1.13 0.97 19.50; C -0.04 1.21 20.21; C -1.08 1.90 19.59; C -0.94 2.36 18.29; H 1.01 3.54 16.44", "N 2.01 5.47 16.94; C 1.09 5.50 17.97; C 1.35 4.86 19.20; C 0.40 4.84 20.21; C -0.84 5.43 20.04; C -1.09 6.11 18.85; C -0.14 6.16 17.85; H 2.91 5.15 17.28", "N 1.07 10.07 16.28; C 0.90 9.48 17.57; C 1.93 8.78 18.19; C 1.80 8.33 19.50; C 0.63 8.56 20.20; C -0.42 9.24 19.59; C -0.28 9.70 18.29; H 1.67 10.89 16.44", "N 6.67 6.40 16.28; C 6.50 5.81 17.57; C 7.54 5.11 18.19; C 7.40 4.65 19.50; C 6.23 4.88 20.20; C 5.19 5.57 19.59; C 5.32 6.03 18.29; H 7.27 7.22 16.44"], "atoms_of_the_face_that_they_are_bonded_to": "Hf 2.15 9.04 14.49; Hf 7.75 5.36 14.49; Hf 1.49 1.68 14.49; Hf -3.58 9.33 14.81; Hf 7.63 1.97 14.81; Hf 2.02 5.65 14.81; Hf -1.25 3.50 15.04; Hf -0.59 10.85 15.04; Hf 5.01 7.17 15.04"}, "notes_on_the_results": {"doubts": ["At 200 °C, with the inhibitor at 100 Pa and what it gives off at 0.1 Pa, this layer's free energy is about 1.2 eV a cell above that of a layer of 3 molecules, by r²SCAN+rVV10 and a lone molecule's thermal terms. So it would fill only with more of the inhibitor, or less of that gas."]}, "run_times": ["search for a layer's packing with the learned potential PET-MAD and D3(BJ), 7 runs (139 to 217 atoms): 5 to 626 s each on 32 vCPUs (AMD EPYC, Intel Xeon).", "r²SCAN+rVV10 relaxation, with the learned potential PET-MAD choosing the steps, 3 runs (126 to 181 atoms): 68 to 363 s each on 16 vCPUs (AMD EPYC, Intel Xeon).", "r²SCAN+rVV10 single point, with a search for lower electronic states, 9 runs (126 to 192 atoms): 235 to 1,648 s each on 16 vCPUs (AMD EPYC, Intel Xeon).", "anneals by molecular dynamics, and relaxations with a learned potential, and not DFT, 6 runs (137 to 192 atoms): 120 to 161 s each on one shared H100.", "r²SCAN+rVV10 start of a relaxation, with the learned potential PET-MAD choosing the steps, 30 runs (137 to 192 atoms): 45 to 662 s each on 16 vCPUs (AMD EPYC, Intel Xeon).", "r²SCAN+rVV10 relaxation of a molecule in the DFT code, with the learned potential PET-MAD choosing the steps, 2 runs (3 to 14 atoms): 20 to 41 s each on 8 vCPUs (AMD EPYC, Intel Xeon).", "r²SCAN+rVV10 single point of a molecule in the DFT code, with a search for lower electronic states, 2 runs (3 to 14 atoms): 19 to 36 s each on 8 vCPUs (AMD EPYC).", "search for a layer's weakest molecule with the learned potential PET-MAD and D3(BJ) (204 atoms): 102 s on 16 vCPUs (Intel Xeon).", "rev-vdW-DF2 single point, with a search for lower electronic states, 8 runs (126 to 192 atoms): 74 to 289 s each on 16 vCPUs (AMD EPYC, Intel Xeon).", "optB88-vdW single point, with a search for lower electronic states, 8 runs (126 to 192 atoms): 73 to 286 s each on 16 vCPUs (AMD EPYC, Intel Xeon).", "HSE06-D3(BJ) single point, with a search for lower electronic states, 8 runs (126 to 192 atoms): 567 to 2,220 s each on 16 vCPUs (AMD EPYC, Intel Xeon).", "ωB97M-V single point, with a search for lower electronic states, 8 runs (126 to 192 atoms): 1,968 to 5,718 s each on 16 vCPUs (AMD EPYC, Intel Xeon).", "rev-vdW-DF2 single point of a molecule in the DFT code, with a search for lower electronic states, 2 runs (3 to 14 atoms): 19 to 43 s each on 8 vCPUs (AMD EPYC, Intel Xeon).", "optB88-vdW single point of a molecule in the DFT code, with a search for lower electronic states, 2 runs (3 to 14 atoms): 20 to 45 s each on 8 vCPUs (AMD EPYC, Intel Xeon).", "HSE06-D3(BJ) single point of a molecule in the DFT code, with a search for lower electronic states, 2 runs (3 to 14 atoms): 27 to 40 s each on 8 vCPUs (AMD EPYC, Intel Xeon).", "ωB97M-V single point of a molecule in the DFT code, with a search for lower electronic states, 2 runs (3 to 14 atoms): 63 to 77 s each on 8 vCPUs (AMD EPYC, Intel Xeon)."]}